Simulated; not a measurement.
{"formula": "BaCd2F6", "space_group": "P-31m", "property": "spin–orbit splittings at the band edges", "method": {"name": "r²SCAN with spin–orbit coupling", "program": "dft", "known_error": "In our tests on 11 semiconductors with no atom heavier than tellurium, r²SCAN's split-off energies were typically 5% under the measured ones (in Carrier and Wei, arXiv:cond-mat/0403409), while its gaps are usually too narrow, and its spin splittings have had only one test against measurement (Sakano et al., arXiv:1205.3005)."}, "notes": ["The bands, and so the gap, were made self-consistent with spin–orbit coupling, with no atom moved.", "The crystal has an inversion, which with time reversal keeps every level twofold, so no band's spins are split.", "Coordinates of k are in the reciprocal axes of the conventional cell.", "The remaining notes are on the crystal's structure and ground state.", "The gap of a halide in r²SCAN is typically 25 to 35% too narrow, by our tests."], "values": {"r²SCAN_gap_without_the_coupling_eV": 4.85, "r²SCAN_gap_with_the_coupling_eV": 4.84, "valence_top_at": "near k = (0.67, −0.33, 0.08)", "conduction_bottom_at": "Γ", "valence_spin_splitting_meV": 0, "valence_spin_splitting_coefficient_α_eV_Å": 0, "conduction_spin_splitting_meV": 0, "conduction_spin_splitting_coefficient_α_eV_Å": 0}, "structure": {"cell": {"a": 5.864, "c": 5.508}, "sites": [["Ba", "1a", 0, 0, 0], ["Cd", "2d", "1/3", "2/3", 0.5], ["F", "6k", 0.359, 0, 0.2826]], "relaxed_in": "r²SCAN", "starting_structure": "a calculated one from the Alexandria database"}, "ground_state": {"method": "r²SCAN", "program": "dft", "energy_above_hull_meV_per_atom": 64, "magnetic_order": "none"}, "notes_on_the_results": {"notes": ["Without the coupling, neither edge is a threefold level that lies clear of the other bands, so no split-off energy is given."]}, "run_times": {"this_property": ["r²SCAN+SOC single point with band energies (9 atoms, 4×4×4 k-mesh, with a search for the band edges over many further k-points): 11 s on 16 vCPUs (Intel Xeon)."]}}